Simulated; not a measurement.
{"formula": "Y2ZrCo2", "space_group": "Immm", "property": "magnetic ground state among collinear orders", "method": {"name": "r²SCAN", "program": "dft", "known_error": "On metals of V to Ni other than oxides and halides in our tests, it told rightly whether a magnet has a net moment or is an antiferromagnet in 82 of 96, made strong magnets' net moments 14% too large on average, and gave moments to 13 of 22 that have no magnetic order. Its competing phases and elements may have used any of our builds. Put on one zero, their energies agreed within 0.13 meV per atom in nine of ten, but about one magnetic run in fifty ended in another state."}, "notes": ["The moments are spins alone, and a site's is that within a sphere whose radius is about 0.4 of its atom's shortest bond.", "r²SCAN puts the magnetic metals Cr, Fe and Co too low in energy beside many of their compounds, so one that has been made can seem unstable, most of all where that element is among its competing phases.", "Plain r²SCAN's moments in the antiferromagnetic metals that we tested were about right where the measured ones are large, but 1 to 2 μB too high where those are about 2 μB or less. Plain r²SCAN also gives moments, small or large, to many metals that have no magnetic order."], "caution": "Some of these results are doubtful; see the notes after them.", "values": {"magnetic_order": "antiferromagnetic", "kind_of_order_is_decided_in_this_method": true, "net_moment_μB_per_formula_unit": 0.0, "site_moments_μB": {"Co": [0.8, -0.8]}, "list_of_orders": [{"order": "the ground state's order (spins opposed in all of the Co–Co pairs at 3.49 Å, none at 3.79 Å, half at 5.12 Å and all at 5.15 Å)", "energy_meV_per_magnetic_atom": -6.2}, {"order": "spins opposed in none of the Co–Co pairs at 3.49 Å, all at 3.79 Å, half at 5.12 Å and all at 5.15 Å", "energy_meV_per_magnetic_atom": -0.8}, {"order": "spins opposed in none of the Co–Co pairs at 3.49 Å, none at 3.79 Å, all at 5.12 Å and none at 5.15 Å", "energy_meV_per_magnetic_atom": -0.1}, {"order": "parallel spins", "energy_meV_per_magnetic_atom": 0}]}, "structure": {"cell": {"a": 3.765, "b": 5.783, "c": 9.509}, "sites": [["Y", "4i", 0, 0, 0.3005], ["Zr", "2b", 0, 0.5, 0.5], ["Co", "4g", 0, 0.3031, 0]], "relaxed_in": "r²SCAN", "starting_structure": "a calculated one from the Alexandria database"}, "ground_state": {"method": "r²SCAN", "program": "dft", "energy_above_hull_meV_per_atom": 101}, "notes_on_the_results": {"notes": ["By their coarse meshes of k-points, the list's energies can be several meV off.", "Spins are parallel out to 2.28 Å, and opposed in all of the Co–Co pairs at 3.51 Å and in none at 3.76 Å. The spins form (011) layers 1.9 to 3.0 Å apart, two up and two down.", "This is the lowest state found from 11 collinear starts. The list's distances and energies, per Co, are from rougher runs with fewer k-points, on the structure relaxed from parallel spins. With the two compared states relaxed and with the full k-points, this state lies 8.6 meV per Co below parallel spins. The list leaves out further states, from +13.6 up.", "In its magnetic order, a distortion strains the crystal by up to 0.3% and shifts atoms by up to 0.02 Å, which is averaged out in the structure that is given."]}}